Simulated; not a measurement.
{"formula": "TaFe4Ir", "space_group": "F-43m", "property": "optical response and colour of a metal", "method": {"name": "r²SCAN", "program": "dft", "known_error": "In our tests on 21 metals, its reflectance near 633 nm missed the measured one by 4 percentage points in the median, but by 19 to 28 in copper, TiN and AuAl₂, and in an earlier test by 38 in VN."}, "notes": ["The spectrum is that of independent particles, without local fields or spin–orbit coupling. The free electrons' damping isn't calculated, but taken as 0.1 eV. The transitions between bands are smeared by 0.1 eV, and their lifetimes, which would smooth peaks and dips, are left out.", "A reflectance is a flat surface's at normal incidence, and the colour is that of its mirror reflection in daylight. They and ε are means over polarisations. The film is free-standing and has that mean ε, and the sunlight is AM1.5G. The sphere is far smaller than the wavelength, and a value for a range is a mean over photon energy.", "These are the figures of the magnetic order that is given, and can change much with that order. The plasma energy and colour can be far off if the moments are false.", "The lowest plasmon is taken as the first energy at which ε₁ rises through zero with an ε₂ under 2, or under 5 if that zero is sharp. The strongest peak of energy loss can lie far higher. Over 8 eV ε₁ often grazes zero, so the plasmon can be many eV wide, and another zero could have counted. Its energy hasn't been tested against measurement.", "The remaining notes are on the crystal's structure and ground state.", "r²SCAN puts the magnetic metals Cr, Fe and Co too low in energy beside many of their compounds, so one that has been made can seem unstable, most of all where that element is among its competing phases.", "r²SCAN can give a metal moments that are too large, or that the real one lacks, and can choose the wrong order."], "values": {"unscreened_plasma_energy_of_free_electrons_eV": 2.99, "lowest_plasmon_eV": 21.59, "interband_onset_eV": null, "reflectance_percent": {"450 nm": 58, "550 nm": 60, "633 nm": 60, "650 nm": 60}, "permittivity_at_633_nm": {"ε1": 1.7, "ε2": 32}, "interband_ε2": {"0.5 eV": 87, "0.75 eV": 75, "1 eV": 40, "1.25 eV": 28, "1.5 eV": 32, "2 eV": 31, "3 eV": 14, "5 eV": 13}, "colour_CIELAB": {"L*": 82, "a*": -1, "b*": 2, "C*": 2}, "sunlight_absorbed_by_an_opaque_piece_percent": 39, "daylight_through_a_10_nm_film_percent": 15, "absorption_of_a_small_sphere_in_water_um2_per_um3": {"400 to 700 nm": 12, "700 to 1350 nm": 3.9}, "mean_interband_ε2_from_800_to_2500_nm": 51}, "structure": {"cell": {"a": 6.765}, "sites": [["Ta", "4a", 0, 0, 0], ["Fe", "16e", 0.6249, 0.6249, 0.6249], ["Ir", "4c", 0.25, 0.25, 0.25]], "relaxed_in": "r²SCAN", "starting_structure": "a calculated one from the Alexandria database"}, "ground_state": {"method": "r²SCAN", "program": "dft", "energy_above_hull_meV_per_atom": 63, "magnetic_order": "ferrimagnetic"}, "notes_on_the_results": {"notes": ["The mean ε₁ first rises through zero at 0.38 eV, but with an ε₂ of 104 that is too damped to count as a plasmon. The lowest zero that is sharp, or has little loss, is the plasmon at 21.59 eV.", "Up to 8 eV, the mean ε₂ of the transitions between bands has a local peak of 18 at 3.6 eV. It is already over 1 at 0.3 eV, the lowest energy that is looked at, so no onset is given. A clear window, in which it stays under 1 just above the plasmon, is looked for only where the plasmon lies under 5 eV.", "Between 0.5 and 5 eV, a small sphere of it in water absorbs with its most prominent peak at 3.08 eV, where its cross-section for each volume is 25 μm² per μm³ and ε is −1.8 + 13i. By 5 eV that cross-section has risen further, to 40. The sphere's plasmon needs ε₁ near −3.5 and a small ε₂."]}, "run_times": {"this_property": ["r²SCAN single point with independent-particle optics (6 atoms, 11×11×11 k-mesh, 109 bands, k·p interpolation between the k-points, spin-polarised): 62 s on 4 vCPUs (AMD EPYC)."]}}